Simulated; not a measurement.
{"formula": "Na2Ti2Si2O9", "space_group": "Pbcn", "property": "spin–orbit splittings at the band edges", "method": {"name": "r²SCAN with spin–orbit coupling", "program": "dft", "known_error": "In our tests on 11 semiconductors with no atom heavier than tellurium, r²SCAN's split-off energies were typically 5% under the measured ones (in Carrier and Wei, arXiv:cond-mat/0403409), while its gaps are usually too narrow, and its spin splittings have had only one test against measurement (Sakano et al., arXiv:1205.3005)."}, "notes": ["The bands, and so the gap, were made self-consistent with spin–orbit coupling, with no atom moved.", "The crystal has an inversion, which with time reversal keeps every level twofold, so no band's spins are split.", "Coordinates of k are in the reciprocal axes of the conventional cell.", "The remaining notes are on the crystal's structure and ground state.", "In a wide-gap oxide of Ti, V, Nb, Ta, Mo or W, the gap in r²SCAN is typically 0 to 15% below the measured edge of absorption, by our tests."], "values": {"r²SCAN_gap_without_the_coupling_eV": 3.83, "r²SCAN_gap_with_the_coupling_eV": 3.83, "valence_top_at": "zone-boundary point k = (0, 0.5, 0)", "conduction_bottom_at": "Γ", "valence_spin_splitting_meV": 0, "valence_spin_splitting_coefficient_α_eV_Å": 0, "conduction_spin_splitting_meV": 0, "conduction_spin_splitting_coefficient_α_eV_Å": 0}, "structure": {"cell": {"a": 8.691, "b": 5.229, "c": 14.486}, "sites": [["Na", "8d", 0.062, 0.1416, 0.1538], ["Ti", "8d", 0.1515, 0.3686, 0.8304], ["Si", "8d", 0.1579, 0.298, 0.527], ["O", "4c", 0, 0.505, 0.25], ["O", "8d", 0.0079, 0.2562, 0.927], ["O", "8d", 0.1659, 0.2984, 0.4157], ["O", "8d", 0.1817, 0.0575, 0.7764], ["O", "8d", 0.2343, 0.437, 0.0676]], "relaxed_in": "r²SCAN", "starting_structure": "a measured one from the Crystallography Open Database"}, "ground_state": {"method": "r²SCAN", "program": "dft", "energy_above_hull_meV_per_atom": 0, "magnetic_order": "none"}, "notes_on_the_results": {"notes": ["Without the coupling, neither edge is a threefold level that lies clear of the other bands, so no split-off energy is given."]}, "run_times": {"this_property": ["r²SCAN+SOC single point with band energies (60 atoms, 16 k-points, with a search for the band edges over many further k-points): 43 s on 16 vCPUs (AMD EPYC)."]}}